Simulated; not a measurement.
{"material": "amorphous Nb₀.₇Hf₀.₃O₂.₃₅ on 4H-SiC", "family": "amorphous insulators on GaN and silicon carbide", "design": {"channel": "4H-SiC", "host": "Nb", "guest": "Hf", "share": 0.3, "nitrogen": 0}, "what": "one periodic stack of amorphous Nb₀.₇Hf₀.₃O₂.₃₅ and 4H-SiC(0001), with two interfaces", "formula": "Hf8Nb20C120H24O78Si120", "method": "Quenched from the melt with the learned potential PET-MAD, and partly relaxed in r²SCAN with the channel's inner planes held. The barriers use this stack's line-up, HSE06 edges for the channel, and dielectric-dependent PBE0 edges for the vibrating glass. The channel is two mirrored halves, whose backs are capped with hydrogen and face each other across a gap.", "check_against_measurements": {"summary": "Barriers for holes were compared with 18 photoemission values from three groups, mostly of simple oxides on GaN. A change of insulator within one group's values was 0.63 eV off, against 1.03 eV for predicting no change, but among the metal oxides alone it was hardly better than predicting no change. Barriers for electrons failed the same check (1.6 eV off, no better than no change), and oxynitrides, the interface's own dipole and the other properties are unchecked.", "properties": {"barrier for holes": {"bar": "missed, with an error in a change of 0.63 eV, where 0.5 was allowed and predicting no change gives 1.03", "least_change_taken_as_resolved": "0.65 eV"}}, "failed": {"barrier for electrons": "an error in a change of 1.63 eV, against a bar of 0.50 and 1.60 for predicting no change"}}, "known_limit": "Against 12 measured cases on GaN and SiC, ten of this method's conduction edges were within about 0.8 eV, as often high as low. MgO's was about 3 eV too low, and that of an oxide of Al and Ti 1.5 eV too high. So a change in the barrier for electrons between insulators was no better than predicting none.", "caveats": ["By our own rule, a cell is partly crystallised if its cations' strongest Bragg peak is over half a perfect crystal's. Glassy ones have 0.15 to 0.4 of it, and some lie between.", "The hybrid's gaps of these glasses can miss those of real films by about 2 eV either way. Silica's is 9.9 eV against a measured 8.9 (Afanas'ev and Stesmans, 2000), and MgO's barriers on GaN are 2.3 eV for holes and 0.1 for electrons, against a measured 1.2 and 2.8 (Supardan and colleagues, 2019)."], "quench_ps": 13.8, "partly_crystallised": false, "strongest_bragg_peak_of_the_cations": 0.258, "barriers_ev": {"electrons": 0.405, "holes": 2.002}, "r2scan_gap_at_one_k_point_ev": 1.445, "largest_force_left_ev_angstrom": 0.098, "structure_from_learned_potential": {"lattice_angstrom": [[9.228, 5.328, 0.0], [-9.228, 5.328, 0.0], [0.0, 0.0, 49.461]], "sites_fractional": [["Si", 0.0023, 0.5052, 0.5555], ["Si", 0.1683, 0.8337, 0.5544], ["Si", 0.0049, 0.0034, 0.5562], ["Si", 0.163, 0.3353, 0.5546], ["Si", 0.3302, 0.6648, 0.5545], ["Si", 0.3368, 0.1642, 0.5557], ["Si", 0.4956, 0.4994, 0.555], ["Si", 0.667, 0.8313, 0.5515], ["Si", 0.5024, 0.0001, 0.5536], ["Si", 0.6688, 0.3377, 0.5526], ["Si", 0.8328, 0.6669, 0.554], ["Si", 0.8365, 0.1658, 0.5549], ["C", 0.167, 0.6676, 0.541], ["C", 0.3357, 0.0003, 0.5414], ["C", 0.1707, 0.1693, 0.5428], ["C", 0.3307, 0.4996, 0.5413], ["C", 0.4983, 0.8324, 0.5411], ["C", 0.4989, 0.3332, 0.5418], ["C", 0.6647, 0.6631, 0.5409], ["C", 0.8374, 0.0007, 0.5414], ["C", 0.6695, 0.1681, 0.5418], ["C", 0.8357, 0.502, 0.5411], ["C", 0.0011, 0.8358, 0.5423], ["C", 0.998, 0.335, 0.5418], ["Si", 0.1666, 0.6666, 0.5033], ["Si", 0.3336, 0.0001, 0.5033], ["Si", 0.1676, 0.1671, 0.504], ["Si", 0.3326, 0.4998, 0.5034], ["Si", 0.4988, 0.8329, 0.5031], ["Si", 0.4991, 0.3331, 0.5035], ["Si", 0.6661, 0.6654, 0.5031], ["Si", 0.8349, 0.0006, 0.5033], ["Si", 0.6675, 0.1669, 0.5033], ["Si", 0.8342, 0.5005, 0.5032], ["Si", 0.0001, 0.8341, 0.5038], ["Si", 0.9995, 0.3339, 0.5036], ["C", 0.1667, 0.5, 0.4905], ["C", 0.3333, 0.8333, 0.4905], ["C", 0.1667, 1.0, 0.4905], ["C", 0.3333, 0.3333, 0.4905], ["C", 0.5, 0.6667, 0.4905], ["C", 0.5, 0.1667, 0.4905], ["C", 0.6667, 0.5, 0.4905], ["C", 0.8333, 0.8333, 0.4905], ["C", 0.6667, 1.0, 0.4905], ["C", 0.8333, 0.3333, 0.4905], ["C", 0.0, 0.6667, 0.4905], ["C", 0.0, 0.1667, 0.4905], ["Si", 0.1667, 0.5, 0.4522], ["Si", 0.3333, 0.8333, 0.4522], ["Si", 0.1667, 1.0, 0.4522], ["Si", 0.3333, 0.3333, 0.4522], ["Si", 0.5, 0.6667, 0.4522], ["Si", 0.5, 0.1667, 0.4522], ["Si", 0.6667, 0.5, 0.4522], ["Si", 0.8333, 0.8333, 0.4522], ["Si", 0.6667, 1.0, 0.4522], ["Si", 0.8333, 0.3333, 0.4522], ["Si", 0.0, 0.6667, 0.4522], ["Si", 0.0, 0.1667, 0.4522], ["C", 0.1667, 0.6667, 0.4395], ["C", 0.3333, 0.0, 0.4395], ["C", 0.1667, 0.1667, 0.4395], ["C", 0.3333, 0.5, 0.4395], ["C", 0.5, 0.8333, 0.4395], ["C", 0.5, 0.3333, 0.4395], ["C", 0.6667, 0.6667, 0.4395], ["C", 0.8333, 0.0, 0.4395], ["C", 0.6667, 0.1667, 0.4395], ["C", 0.8333, 0.5, 0.4395], ["C", 0.0, 0.8333, 0.4395], ["C", 0.0, 0.3333, 0.4395], ["Si", 0.1667, 0.6667, 0.4013], ["Si", 0.3333, 0.0, 0.4013], ["Si", 0.1667, 0.1667, 0.4013], ["Si", 0.3333, 0.5, 0.4013], ["Si", 0.5, 0.8333, 0.4013], ["Si", 0.5, 0.3333, 0.4013], ["Si", 0.6667, 0.6667, 0.4013], ["Si", 0.8333, 0.0, 0.4013], ["Si", 0.6667, 0.1667, 0.4013], ["Si", 0.8333, 0.5, 0.4013], ["Si", 0.0, 0.8333, 0.4013], ["Si", 0.0, 0.3333, 0.4013], ["C", 1.0, 0.5, 0.3887], ["C", 0.1667, 0.8333, 0.3887], ["C", 0.0, 0.0, 0.3887], ["C", 0.1667, 0.3333, 0.3887], ["C", 0.3333, 0.6667, 0.3887], ["C", 0.3333, 0.1667, 0.3887], ["C", 0.5, 0.5, 0.3887], ["C", 0.6667, 0.8333, 0.3887], ["C", 0.5, 1.0, 0.3887], ["C", 0.6667, 0.3333, 0.3887], ["C", 0.8333, 0.6667, 0.3887], ["C", 0.8333, 0.1667, 0.3887], ["Si", 1.0, 0.5, 0.3504], ["Si", 0.1667, 0.8333, 0.3504], ["Si", 0.0, 0.0, 0.3504], ["Si", 0.1667, 0.3333, 0.3504], ["Si", 0.3333, 0.6667, 0.3504], ["Si", 0.3333, 0.1667, 0.3504], ["Si", 0.5, 0.5, 0.3504], ["Si", 0.6667, 0.8333, 0.3504], ["Si", 0.5, 1.0, 0.3504], ["Si", 0.6667, 0.3333, 0.3504], ["Si", 0.8333, 0.6667, 0.3504], ["Si", 0.8333, 0.1667, 0.3504], ["C", 0.1667, 0.6667, 0.3377], ["C", 0.3333, 0.0, 0.3377], ["C", 0.1667, 0.1667, 0.3377], ["C", 0.3333, 0.5, 0.3377], ["C", 0.5, 0.8333, 0.3377], ["C", 0.5, 0.3333, 0.3377], ["C", 0.6667, 0.6667, 0.3377], ["C", 0.8333, 0.0, 0.3377], ["C", 0.6667, 0.1667, 0.3377], ["C", 0.8333, 0.5, 0.3377], ["C", 0.0, 0.8333, 0.3377], ["C", 0.0, 0.3333, 0.3377], ["H", 0.1667, 0.6667, 0.316], ["H", 0.3333, 0.0, 0.316], ["H", 0.1667, 0.1667, 0.316], ["H", 0.3333, 0.5, 0.316], ["H", 0.5, 0.8333, 0.316], ["H", 0.5, 0.3333, 0.316], ["H", 0.6667, 0.6667, 0.316], ["H", 0.8333, 0.0, 0.316], ["H", 0.6667, 0.1667, 0.316], ["H", 0.8333, 0.5, 0.316], ["H", 0.0, 0.8333, 0.316], ["H", 0.0, 0.3333, 0.316], ["Si", 0.0032, 0.5049, 0.9989], ["Si", 0.1711, 0.8387, 0.9994], ["Si", 0.0032, 0.0064, 0.9997], ["Si", 0.1677, 0.3382, 0.0012], ["Si", 0.3374, 0.6739, 0.999], ["Si", 0.3322, 0.1699, 0.9997], ["Si", 0.5007, 0.5045, 0.9986], ["Si", 0.6685, 0.8406, 0.9994], ["Si", 0.5032, 0.0059, 0.9995], ["Si", 0.6697, 0.3391, 0.9978], ["Si", 0.8352, 0.6702, 0.0072], ["Si", 0.8334, 0.1715, 0.0003], ["C", 0.1691, 0.6709, 0.0119], ["C", 0.3354, 0.0043, 0.0126], ["C", 0.1673, 0.1709, 0.0133], ["C", 0.336, 0.5058, 0.0123], ["C", 0.5025, 0.8381, 0.0128], ["C", 0.5021, 0.338, 0.011], ["C", 0.6678, 0.6714, 0.0122], ["C", 0.8354, 0.004, 0.0122], ["C", 0.6677, 0.1728, 0.0125], ["C", 0.8356, 0.5031, 0.0127], ["C", 0.0031, 0.8379, 0.0124], ["C", 0.0004, 0.3378, 0.0127], ["Si", 0.1677, 0.6674, 0.0504], ["Si", 0.3342, 0.0007, 0.0507], ["Si", 0.1667, 0.1676, 0.0511], ["Si", 0.3338, 0.501, 0.0506], ["Si", 0.5002, 0.8344, 0.0507], ["Si", 0.5001, 0.3336, 0.0501], ["Si", 0.6659, 0.6673, 0.0514], ["Si", 0.8335, 0.0011, 0.0506], ["Si", 0.6663, 0.1676, 0.0506], ["Si", 0.8336, 0.4995, 0.0514], ["Si", 0.0014, 0.8347, 0.0515], ["Si", 0.0, 0.3341, 0.0509], ["C", 0.1667, 0.5, 0.0635], ["C", 0.3333, 0.8333, 0.0635], ["C", 0.1667, 1.0, 0.0635], ["C", 0.3333, 0.3333, 0.0635], ["C", 0.5, 0.6667, 0.0635], ["C", 0.5, 0.1667, 0.0635], ["C", 0.6667, 0.5, 0.0635], ["C", 0.8333, 0.8333, 0.0635], ["C", 0.6667, 1.0, 0.0635], ["C", 0.8333, 0.3333, 0.0635], ["C", 0.0, 0.6667, 0.0635], ["C", 0.0, 0.1667, 0.0635], ["Si", 0.1667, 0.5, 0.1018], ["Si", 0.3333, 0.8333, 0.1018], ["Si", 0.1667, 1.0, 0.1018], ["Si", 0.3333, 0.3333, 0.1018], ["Si", 0.5, 0.6667, 0.1018], ["Si", 0.5, 0.1667, 0.1018], ["Si", 0.6667, 0.5, 0.1018], ["Si", 0.8333, 0.8333, 0.1018], ["Si", 0.6667, 1.0, 0.1018], ["Si", 0.8333, 0.3333, 0.1018], ["Si", 0.0, 0.6667, 0.1018], ["Si", 0.0, 0.1667, 0.1018], ["C", 0.1667, 0.6667, 0.1146], ["C", 0.3333, 0.0, 0.1146], ["C", 0.1667, 0.1667, 0.1146], ["C", 0.3333, 0.5, 0.1146], ["C", 0.5, 0.8333, 0.1146], ["C", 0.5, 0.3333, 0.1146], ["C", 0.6667, 0.6667, 0.1146], ["C", 0.8333, 0.0, 0.1146], ["C", 0.6667, 0.1667, 0.1146], ["C", 0.8333, 0.5, 0.1146], ["C", 0.0, 0.8333, 0.1146], ["C", 0.0, 0.3333, 0.1146], ["Si", 0.1667, 0.6667, 0.1527], ["Si", 0.3333, 0.0, 0.1527], ["Si", 0.1667, 0.1667, 0.1527], ["Si", 0.3333, 0.5, 0.1527], ["Si", 0.5, 0.8333, 0.1527], ["Si", 0.5, 0.3333, 0.1527], ["Si", 0.6667, 0.6667, 0.1527], ["Si", 0.8333, 0.0, 0.1527], ["Si", 0.6667, 0.1667, 0.1527], ["Si", 0.8333, 0.5, 0.1527], ["Si", 0.0, 0.8333, 0.1527], ["Si", 0.0, 0.3333, 0.1527], ["C", 1.0, 0.5, 0.1653], ["C", 0.1667, 0.8333, 0.1653], ["C", 0.0, 0.0, 0.1653], ["C", 0.1667, 0.3333, 0.1653], ["C", 0.3333, 0.6667, 0.1653], ["C", 0.3333, 0.1667, 0.1653], ["C", 0.5, 0.5, 0.1653], ["C", 0.6667, 0.8333, 0.1653], ["C", 0.5, 1.0, 0.1653], ["C", 0.6667, 0.3333, 0.1653], ["C", 0.8333, 0.6667, 0.1653], ["C", 0.8333, 0.1667, 0.1653], ["Si", 1.0, 0.5, 0.2036], ["Si", 0.1667, 0.8333, 0.2036], ["Si", 0.0, 0.0, 0.2036], ["Si", 0.1667, 0.3333, 0.2036], ["Si", 0.3333, 0.6667, 0.2036], ["Si", 0.3333, 0.1667, 0.2036], ["Si", 0.5, 0.5, 0.2036], ["Si", 0.6667, 0.8333, 0.2036], ["Si", 0.5, 1.0, 0.2036], ["Si", 0.6667, 0.3333, 0.2036], ["Si", 0.8333, 0.6667, 0.2036], ["Si", 0.8333, 0.1667, 0.2036], ["C", 0.1667, 0.6667, 0.2164], ["C", 0.3333, 0.0, 0.2164], ["C", 0.1667, 0.1667, 0.2164], ["C", 0.3333, 0.5, 0.2164], ["C", 0.5, 0.8333, 0.2164], ["C", 0.5, 0.3333, 0.2164], ["C", 0.6667, 0.6667, 0.2164], ["C", 0.8333, 0.0, 0.2164], ["C", 0.6667, 0.1667, 0.2164], ["C", 0.8333, 0.5, 0.2164], ["C", 0.0, 0.8333, 0.2164], ["C", 0.0, 0.3333, 0.2164], ["H", 0.1667, 0.6667, 0.238], ["H", 0.3333, 0.0, 0.238], ["H", 0.1667, 0.1667, 0.238], ["H", 0.3333, 0.5, 0.238], ["H", 0.5, 0.8333, 0.238], ["H", 0.5, 0.3333, 0.238], ["H", 0.6667, 0.6667, 0.238], ["H", 0.8333, 0.0, 0.238], ["H", 0.6667, 0.1667, 0.238], ["H", 0.8333, 0.5, 0.238], ["H", 0.0, 0.8333, 0.238], ["H", 0.0, 0.3333, 0.238], ["O", 0.0249, 0.0275, 0.5893], ["O", 0.795, 0.1374, 0.8106], ["O", 0.8811, 0.7781, 0.8714], ["Nb", 0.4242, 0.6443, 0.6704], ["O", 0.7875, 0.0935, 0.685], ["O", 0.3599, 0.5519, 0.7069], ["Hf", 0.9163, 0.2596, 0.7159], ["O", 0.0085, 0.364, 0.9191], ["O", 0.6135, 0.7496, 0.6816], ["Nb", 0.1697, 0.3658, 0.9307], ["O", 0.4325, 0.2072, 0.6352], ["Nb", 0.9913, 0.161, 0.6163], ["O", 0.847, 0.3587, 0.6898], ["O", 0.9955, 0.5029, 0.9665], ["Nb", 0.4553, 0.928, 0.7456], ["O", 0.685, 0.7523, 0.7373], ["O", 0.5572, 0.9129, 0.7172], ["O", 0.8231, 0.1695, 0.9674], ["O", 0.0455, 0.0328, 0.6443], ["Nb", 0.8016, 0.5433, 0.6187], ["O", 0.5542, 0.1299, 0.6792], ["O", 0.6577, 0.8254, 0.5839], ["O", 0.3161, 0.2142, 0.7742], ["O", 0.1424, 0.8483, 0.8609], ["O", 0.3683, 0.7958, 0.6728], ["O", 0.1781, 0.2007, 0.9199], ["Nb", 0.3696, 0.9702, 0.6764], ["O", 0.7041, 0.196, 0.9209], ["Nb", 0.083, 0.97, 0.8448], ["O", 0.3166, 0.653, 0.5876], ["O", 0.6066, 0.0678, 0.6333], ["O", 0.3121, 0.9384, 0.7116], ["O", 0.3529, 0.1477, 0.5891], ["O", 0.4738, 0.4928, 0.5876], ["O", 0.5029, 0.1347, 0.742], ["O", 0.9838, 0.6384, 0.6352], ["Nb", 0.2736, 0.5311, 0.7413], ["O", 0.1666, 0.3448, 0.9681], ["Hf", 0.3234, 0.4801, 0.6144], ["Nb", 0.8216, 0.8798, 0.8939], ["O", 0.1845, 0.1023, 0.7209], ["O", 0.3341, 0.7168, 0.7519], ["O", 0.7189, 0.3349, 0.6335], ["O", 0.0081, 0.1434, 0.7776], ["O", 0.1769, 0.8504, 0.9665], ["O", 0.3111, 0.1615, 0.9672], ["O", 0.2645, 0.427, 0.7738], ["O", 0.2337, 0.5758, 0.6371], ["O", 0.6947, 0.3608, 0.9657], ["O", 0.8106, 0.9817, 0.6289], ["Nb", 0.176, 0.2476, 0.7962], ["O", 0.5083, 0.0043, 0.9665], ["O", 0.6681, 0.7229, 0.911], ["O", 0.509, 0.5303, 0.9662], ["Nb", 0.5532, 0.187, 0.6115], ["O", 0.5117, 0.757, 0.6327], ["Hf", 0.3226, 0.8422, 0.9391], ["Nb", 0.1688, 0.0434, 0.9396], ["O", 0.9198, 0.9451, 0.8238], ["O", 0.6655, 0.3454, 0.5861], ["O", 0.7025, 0.5948, 0.6377], ["O", 0.3036, 0.0076, 0.9233], ["O", 0.8249, 0.6569, 0.5864], ["O", 0.5165, 0.8648, 0.9247], ["O", 0.755, 0.9667, 0.869], ["Nb", 0.7239, 0.875, 0.7119], ["O", 0.9162, 0.9165, 0.6965], ["O", 0.253, 0.0751, 0.6703], ["O", 0.0072, 0.8861, 0.9169], ["O", 0.0175, 0.0044, 0.9672], ["O", 0.4118, 0.4909, 0.6515], ["Nb", 0.8056, 0.118, 0.7727], ["O", 0.1758, 0.8352, 0.5869], ["O", 0.0891, 0.2764, 0.8266], ["O", 0.873, 0.5467, 0.9105], ["Hf", 0.5181, 0.6765, 0.9395], ["O", 0.2741, 0.9248, 0.7637], ["Nb", 0.2246, 0.0708, 0.6282], ["Hf", 0.1611, 0.6843, 0.6145], ["O", 0.8431, 0.1529, 0.588], ["O", 0.6622, 0.8403, 0.9665], ["Hf", 0.8482, 0.4003, 0.9365], ["O", 0.0864, 0.4451, 0.7311], ["Nb", 0.3127, 0.0936, 0.7475], ["O", 0.2139, 0.1139, 0.8214], ["O", 0.8324, 0.0195, 0.9224], ["O", 0.3365, 0.5273, 0.9196], ["Nb", 0.6899, 0.0419, 0.939], ["O", 0.8358, 0.2776, 0.7551], ["O", 0.5215, 0.0108, 0.5873], ["O", 0.0699, 0.2415, 0.6938], ["O", 0.1443, 0.3405, 0.5877], ["Hf", 0.8944, 0.0968, 0.8404], ["Nb", 0.0855, 0.0795, 0.6879], ["Nb", 0.7549, 0.2165, 0.664], ["O", 0.1826, 0.7173, 0.9128], ["Hf", 0.0255, 0.7348, 0.8952], ["O", 0.0407, 0.075, 0.8692], ["Nb", 0.6332, 0.916, 0.6142], ["O", 0.0087, 0.5262, 0.5883], ["O", 0.3467, 0.6883, 0.9656], ["O", 0.2116, 0.2568, 0.6254], ["O", 0.8394, 0.0603, 0.7351], ["O", 0.6021, 0.975, 0.7712], ["O", 0.9301, 0.2535, 0.6399], ["O", 0.2639, 0.9121, 0.6359]]}, "structure_after_r2scan": {"lattice_angstrom": [[9.228, 5.328, 0.0], [-9.228, 5.328, 0.0], [0.0, 0.0, 49.461]], "sites_fractional": [["Si", 0.9994, 0.5011, 0.555], ["Si", 0.1652, 0.8297, 0.5543], ["Si", 0.0019, 0.9987, 0.5557], ["Si", 0.1613, 0.3319, 0.5544], ["Si", 0.3278, 0.6615, 0.5543], ["Si", 0.3345, 0.1605, 0.5551], ["Si", 0.4942, 0.4962, 0.5546], ["Si", 0.6649, 0.8286, 0.5511], ["Si", 0.5002, 0.9958, 0.553], ["Si", 0.6659, 0.3335, 0.5526], ["Si", 0.83, 0.6627, 0.5542], ["Si", 0.8351, 0.1633, 0.5544], ["C", 0.1649, 0.6647, 0.541], ["C", 0.333, 0.9963, 0.5413], ["C", 0.1683, 0.1659, 0.5429], ["C", 0.3292, 0.4968, 0.5413], ["C", 0.4963, 0.8289, 0.5409], ["C", 0.4973, 0.3303, 0.5417], ["C", 0.6634, 0.6608, 0.5409], ["C", 0.8351, 0.9979, 0.5414], ["C", 0.6676, 0.1651, 0.5418], ["C", 0.8328, 0.4982, 0.5411], ["C", 0.9985, 0.8317, 0.5423], ["C", 0.9969, 0.3322, 0.5416], ["Si", 0.1663, 0.6661, 0.5033], ["Si", 0.3331, 0.9992, 0.5033], ["Si", 0.1673, 0.1666, 0.5039], ["Si", 0.3322, 0.4994, 0.5033], ["Si", 0.4982, 0.8322, 0.5029], ["Si", 0.4989, 0.3327, 0.5034], ["Si", 0.6659, 0.6649, 0.503], ["Si", 0.8346, 0.0001, 0.5032], ["Si", 0.6673, 0.1666, 0.5033], ["Si", 0.8336, 0.4998, 0.5032], ["Si", 0.9995, 0.8332, 0.5037], ["Si", 0.9993, 0.3335, 0.5034], ["C", 0.1667, 0.5, 0.4905], ["C", 0.3333, 0.8333, 0.4905], ["C", 0.1667, 1.0, 0.4905], ["C", 0.3333, 0.3333, 0.4905], ["C", 0.5, 0.6667, 0.4905], ["C", 0.5, 0.1667, 0.4905], ["C", 0.6667, 0.5, 0.4905], ["C", 0.8333, 0.8333, 0.4905], ["C", 0.6667, 1.0, 0.4905], ["C", 0.8333, 0.3333, 0.4905], ["C", 0.0, 0.6667, 0.4905], ["C", 0.0, 0.1667, 0.4905], ["Si", 0.1667, 0.5, 0.4522], ["Si", 0.3333, 0.8333, 0.4522], ["Si", 0.1667, 1.0, 0.4522], ["Si", 0.3333, 0.3333, 0.4522], ["Si", 0.5, 0.6667, 0.4522], ["Si", 0.5, 0.1667, 0.4522], ["Si", 0.6667, 0.5, 0.4522], ["Si", 0.8333, 0.8333, 0.4522], ["Si", 0.6667, 1.0, 0.4522], ["Si", 0.8333, 0.3333, 0.4522], ["Si", 0.0, 0.6667, 0.4522], ["Si", 0.0, 0.1667, 0.4522], ["C", 0.1667, 0.6667, 0.4395], ["C", 0.3333, 0.0, 0.4395], ["C", 0.1667, 0.1667, 0.4395], ["C", 0.3333, 0.5, 0.4395], ["C", 0.5, 0.8333, 0.4395], ["C", 0.5, 0.3333, 0.4395], ["C", 0.6667, 0.6667, 0.4395], ["C", 0.8333, 0.0, 0.4395], ["C", 0.6667, 0.1667, 0.4395], ["C", 0.8333, 0.5, 0.4395], ["C", 0.0, 0.8333, 0.4395], ["C", 0.0, 0.3333, 0.4395], ["Si", 0.1667, 0.6667, 0.4013], ["Si", 0.3333, 0.0, 0.4013], ["Si", 0.1667, 0.1667, 0.4013], ["Si", 0.3333, 0.5, 0.4013], ["Si", 0.5, 0.8333, 0.4013], ["Si", 0.5, 0.3333, 0.4013], ["Si", 0.6667, 0.6667, 0.4013], ["Si", 0.8333, 0.0, 0.4013], ["Si", 0.6667, 0.1667, 0.4013], ["Si", 0.8333, 0.5, 0.4013], ["Si", 0.0, 0.8333, 0.4013], ["Si", 0.0, 0.3333, 0.4013], ["C", 1.0, 0.5, 0.3887], ["C", 0.1667, 0.8333, 0.3887], ["C", 0.0, 0.0, 0.3887], ["C", 0.1667, 0.3333, 0.3887], ["C", 0.3333, 0.6667, 0.3887], ["C", 0.3333, 0.1667, 0.3887], ["C", 0.5, 0.5, 0.3887], ["C", 0.6667, 0.8333, 0.3887], ["C", 0.5, 1.0, 0.3887], ["C", 0.6667, 0.3333, 0.3887], ["C", 0.8333, 0.6667, 0.3887], ["C", 0.8333, 0.1667, 0.3887], ["Si", 1.0, 0.5, 0.3504], ["Si", 0.1667, 0.8333, 0.3504], ["Si", 0.0, 0.0, 0.3504], ["Si", 0.1667, 0.3333, 0.3504], ["Si", 0.3333, 0.6667, 0.3504], ["Si", 0.3333, 0.1667, 0.3504], ["Si", 0.5, 0.5, 0.3504], ["Si", 0.6667, 0.8333, 0.3504], ["Si", 0.5, 1.0, 0.3504], ["Si", 0.6667, 0.3333, 0.3504], ["Si", 0.8333, 0.6667, 0.3504], ["Si", 0.8333, 0.1667, 0.3504], ["C", 0.1667, 0.6667, 0.3377], ["C", 0.3333, 0.0, 0.3377], ["C", 0.1667, 0.1667, 0.3377], ["C", 0.3333, 0.5, 0.3377], ["C", 0.5, 0.8333, 0.3377], ["C", 0.5, 0.3333, 0.3377], ["C", 0.6667, 0.6667, 0.3377], ["C", 0.8333, 0.0, 0.3377], ["C", 0.6667, 0.1667, 0.3377], ["C", 0.8333, 0.5, 0.3377], ["C", 0.0, 0.8333, 0.3377], ["C", 0.0, 0.3333, 0.3377], ["H", 0.1667, 0.6667, 0.316], ["H", 0.3333, 0.0, 0.316], ["H", 0.1667, 0.1667, 0.316], ["H", 0.3333, 0.5, 0.316], ["H", 0.5, 0.8333, 0.316], ["H", 0.5, 0.3333, 0.316], ["H", 0.6667, 0.6667, 0.316], ["H", 0.8333, 0.0, 0.316], ["H", 0.6667, 0.1667, 0.316], ["H", 0.8333, 0.5, 0.316], ["H", 0.0, 0.8333, 0.316], ["H", 0.0, 0.3333, 0.316], ["Si", 0.002, 0.5021, 0.9991], ["Si", 0.17, 0.8361, 0.9996], ["Si", 0.0021, 0.0031, 0.9997], ["Si", 0.1669, 0.3354, 0.0011], ["Si", 0.3363, 0.6703, 0.9993], ["Si", 0.3314, 0.1672, 0.9996], ["Si", 0.5001, 0.5013, 0.9991], ["Si", 0.6674, 0.8374, 0.9997], ["Si", 0.5026, 0.0028, 0.9996], ["Si", 0.6681, 0.3358, 0.9983], ["Si", 0.8345, 0.6679, 0.0069], ["Si", 0.8328, 0.169, 0.0003], ["C", 0.1683, 0.6686, 0.0119], ["C", 0.3349, 0.0022, 0.0125], ["C", 0.1667, 0.1686, 0.0131], ["C", 0.3349, 0.5028, 0.0124], ["C", 0.5014, 0.8354, 0.013], ["C", 0.5007, 0.3349, 0.0113], ["C", 0.6673, 0.6691, 0.0125], ["C", 0.8349, 0.0019, 0.0122], ["C", 0.6671, 0.1699, 0.0126], ["C", 0.8345, 0.5011, 0.0128], ["C", 0.0023, 0.8354, 0.0126], ["C", 0.9999, 0.3353, 0.0127], ["Si", 0.1675, 0.6669, 0.0504], ["Si", 0.3342, 0.0003, 0.0506], ["Si", 0.1665, 0.1671, 0.0509], ["Si", 0.3335, 0.5004, 0.0506], ["Si", 0.5001, 0.834, 0.0507], ["Si", 0.4996, 0.3329, 0.0501], ["Si", 0.666, 0.6669, 0.0514], ["Si", 0.8335, 0.0007, 0.0506], ["Si", 0.666, 0.1669, 0.0506], ["Si", 0.8334, 0.4993, 0.0514], ["Si", 0.001, 0.834, 0.0515], ["Si", 0.9999, 0.3336, 0.0508], ["C", 0.1667, 0.5, 0.0635], ["C", 0.3333, 0.8333, 0.0635], ["C", 0.1667, 1.0, 0.0635], ["C", 0.3333, 0.3333, 0.0635], ["C", 0.5, 0.6667, 0.0635], ["C", 0.5, 0.1667, 0.0635], ["C", 0.6667, 0.5, 0.0635], ["C", 0.8333, 0.8333, 0.0635], ["C", 0.6667, 1.0, 0.0635], ["C", 0.8333, 0.3333, 0.0635], ["C", 0.0, 0.6667, 0.0635], ["C", 0.0, 0.1667, 0.0635], ["Si", 0.1667, 0.5, 0.1018], ["Si", 0.3333, 0.8333, 0.1018], ["Si", 0.1667, 1.0, 0.1018], ["Si", 0.3333, 0.3333, 0.1018], ["Si", 0.5, 0.6667, 0.1018], ["Si", 0.5, 0.1667, 0.1018], ["Si", 0.6667, 0.5, 0.1018], ["Si", 0.8333, 0.8333, 0.1018], ["Si", 0.6667, 1.0, 0.1018], ["Si", 0.8333, 0.3333, 0.1018], ["Si", 0.0, 0.6667, 0.1018], ["Si", 0.0, 0.1667, 0.1018], ["C", 0.1667, 0.6667, 0.1146], ["C", 0.3333, 0.0, 0.1146], ["C", 0.1667, 0.1667, 0.1146], ["C", 0.3333, 0.5, 0.1146], ["C", 0.5, 0.8333, 0.1146], ["C", 0.5, 0.3333, 0.1146], ["C", 0.6667, 0.6667, 0.1146], ["C", 0.8333, 0.0, 0.1146], ["C", 0.6667, 0.1667, 0.1146], ["C", 0.8333, 0.5, 0.1146], ["C", 0.0, 0.8333, 0.1146], ["C", 0.0, 0.3333, 0.1146], ["Si", 0.1667, 0.6667, 0.1527], ["Si", 0.3333, 0.0, 0.1527], ["Si", 0.1667, 0.1667, 0.1527], ["Si", 0.3333, 0.5, 0.1527], ["Si", 0.5, 0.8333, 0.1527], ["Si", 0.5, 0.3333, 0.1527], ["Si", 0.6667, 0.6667, 0.1527], ["Si", 0.8333, 0.0, 0.1527], ["Si", 0.6667, 0.1667, 0.1527], ["Si", 0.8333, 0.5, 0.1527], ["Si", 0.0, 0.8333, 0.1527], ["Si", 0.0, 0.3333, 0.1527], ["C", 1.0, 0.5, 0.1653], ["C", 0.1667, 0.8333, 0.1653], ["C", 0.0, 0.0, 0.1653], ["C", 0.1667, 0.3333, 0.1653], ["C", 0.3333, 0.6667, 0.1653], ["C", 0.3333, 0.1667, 0.1653], ["C", 0.5, 0.5, 0.1653], ["C", 0.6667, 0.8333, 0.1653], ["C", 0.5, 1.0, 0.1653], ["C", 0.6667, 0.3333, 0.1653], ["C", 0.8333, 0.6667, 0.1653], ["C", 0.8333, 0.1667, 0.1653], ["Si", 1.0, 0.5, 0.2036], ["Si", 0.1667, 0.8333, 0.2036], ["Si", 0.0, 0.0, 0.2036], ["Si", 0.1667, 0.3333, 0.2036], ["Si", 0.3333, 0.6667, 0.2036], ["Si", 0.3333, 0.1667, 0.2036], ["Si", 0.5, 0.5, 0.2036], ["Si", 0.6667, 0.8333, 0.2036], ["Si", 0.5, 1.0, 0.2036], ["Si", 0.6667, 0.3333, 0.2036], ["Si", 0.8333, 0.6667, 0.2036], ["Si", 0.8333, 0.1667, 0.2036], ["C", 0.1667, 0.6667, 0.2164], ["C", 0.3333, 0.0, 0.2164], ["C", 0.1667, 0.1667, 0.2164], ["C", 0.3333, 0.5, 0.2164], ["C", 0.5, 0.8333, 0.2164], ["C", 0.5, 0.3333, 0.2164], ["C", 0.6667, 0.6667, 0.2164], ["C", 0.8333, 0.0, 0.2164], ["C", 0.6667, 0.1667, 0.2164], ["C", 0.8333, 0.5, 0.2164], ["C", 0.0, 0.8333, 0.2164], ["C", 0.0, 0.3333, 0.2164], ["H", 0.1667, 0.6667, 0.238], ["H", 0.3333, 0.0, 0.238], ["H", 0.1667, 0.1667, 0.238], ["H", 0.3333, 0.5, 0.238], ["H", 0.5, 0.8333, 0.238], ["H", 0.5, 0.3333, 0.238], ["H", 0.6667, 0.6667, 0.238], ["H", 0.8333, 0.0, 0.238], ["H", 0.6667, 0.1667, 0.238], ["H", 0.8333, 0.5, 0.238], ["H", 0.0, 0.8333, 0.238], ["H", 0.0, 0.3333, 0.238], ["O", 0.0176, 0.0162, 0.5892], ["O", 0.7716, 0.0852, 0.8098], ["O", 0.8708, 0.7497, 0.8729], ["Nb", 0.3935, 0.611, 0.6692], ["O", 0.7635, 0.0594, 0.6842], ["O", 0.3229, 0.5185, 0.7051], ["Hf", 0.8876, 0.2151, 0.716], ["O", 0.0067, 0.3507, 0.9199], ["O", 0.5863, 0.7108, 0.6802], ["Nb", 0.1688, 0.3525, 0.9305], ["O", 0.4209, 0.1818, 0.6354], ["Nb", 0.9792, 0.1485, 0.6154], ["O", 0.8268, 0.325, 0.6911], ["O", 0.9925, 0.498, 0.9666], ["Nb", 0.4294, 0.8793, 0.7445], ["O", 0.6664, 0.7025, 0.7344], ["O", 0.5314, 0.8629, 0.7169], ["O", 0.8224, 0.1661, 0.9672], ["O", 0.0296, 0.0146, 0.643], ["Nb", 0.7938, 0.5212, 0.6171], ["O", 0.5406, 0.1146, 0.6797], ["O", 0.6544, 0.8214, 0.5835], ["O", 0.2911, 0.1621, 0.7723], ["O", 0.1258, 0.8054, 0.8607], ["O", 0.3693, 0.786, 0.6698], ["O", 0.1723, 0.1841, 0.9199], ["Nb", 0.3584, 0.9527, 0.6739], ["O", 0.699, 0.18, 0.9213], ["Nb", 0.0603, 0.9204, 0.8438], ["O", 0.3131, 0.6489, 0.5877], ["O", 0.581, 0.0379, 0.6341], ["O", 0.2953, 0.9079, 0.7091], ["O", 0.349, 0.1409, 0.5886], ["O", 0.4722, 0.4868, 0.5872], ["O", 0.4803, 0.0851, 0.7422], ["O", 0.9729, 0.6185, 0.6349], ["Nb", 0.2405, 0.4856, 0.7401], ["O", 0.1668, 0.3396, 0.968], ["Hf", 0.3218, 0.4728, 0.6132], ["Nb", 0.8225, 0.8624, 0.895], ["O", 0.1567, 0.0573, 0.7194], ["O", 0.306, 0.6692, 0.7525], ["O", 0.7112, 0.3077, 0.633], ["O", 0.9798, 0.0831, 0.7767], ["O", 0.1753, 0.8465, 0.9666], ["O", 0.3111, 0.1558, 0.967], ["O", 0.2329, 0.3718, 0.7708], ["O", 0.2245, 0.5608, 0.6373], ["O", 0.6903, 0.3528, 0.966], ["O", 0.7939, 0.9663, 0.628], ["Nb", 0.1514, 0.1951, 0.7936], ["O", 0.5073, 0.9974, 0.9666], ["O", 0.6687, 0.7094, 0.9129], ["O", 0.5095, 0.5238, 0.9667], ["Nb", 0.5432, 0.1691, 0.6111], ["O", 0.4988, 0.7163, 0.6305], ["Hf", 0.3217, 0.8338, 0.9396], ["Nb", 0.1683, 0.0304, 0.9402], ["O", 0.8915, 0.8938, 0.8243], ["O", 0.6602, 0.3345, 0.5864], ["O", 0.6829, 0.5543, 0.6367], ["O", 0.3046, 0.9986, 0.9233], ["O", 0.8193, 0.6476, 0.5868], ["O", 0.5133, 0.8537, 0.9248], ["O", 0.7503, 0.9431, 0.8703], ["Nb", 0.7025, 0.8282, 0.7097], ["O", 0.8938, 0.8774, 0.6937], ["O", 0.2351, 0.0541, 0.669], ["O", 0.0066, 0.8695, 0.9174], ["O", 0.0159, 0.9969, 0.9672], ["O", 0.3892, 0.4602, 0.6512], ["Nb", 0.7773, 0.0623, 0.7721], ["O", 0.1683, 0.8273, 0.587], ["O", 0.0721, 0.2315, 0.8243], ["O", 0.8662, 0.5259, 0.9115], ["Hf", 0.5145, 0.6656, 0.9399], ["O", 0.2398, 0.8737, 0.7605], ["Nb", 0.2105, 0.057, 0.6263], ["Hf", 0.1532, 0.6748, 0.6144], ["O", 0.8453, 0.1537, 0.5877], ["O", 0.6606, 0.8355, 0.9667], ["Hf", 0.8426, 0.3821, 0.9378], ["O", 0.0528, 0.4059, 0.7315], ["Nb", 0.2873, 0.0445, 0.7447], ["O", 0.1839, 0.0564, 0.8189], ["O", 0.8311, 0.0051, 0.9229], ["O", 0.3358, 0.5154, 0.9197], ["Nb", 0.6887, 0.0278, 0.9394], ["O", 0.8087, 0.2253, 0.756], ["O", 0.5167, 0.0004, 0.5868], ["O", 0.0471, 0.2051, 0.6949], ["O", 0.1436, 0.3359, 0.5877], ["Hf", 0.8807, 0.0564, 0.8391], ["Nb", 0.0626, 0.0447, 0.6862], ["Nb", 0.7367, 0.1909, 0.6641], ["O", 0.1802, 0.7027, 0.9144], ["Hf", 0.0193, 0.7119, 0.8964], ["O", 0.032, 0.0387, 0.8676], ["Nb", 0.613, 0.8892, 0.6147], ["O", 0.0033, 0.518, 0.5879], ["O", 0.3452, 0.6817, 0.966], ["O", 0.2039, 0.2389, 0.6242], ["O", 0.8107, 0.0114, 0.7342], ["O", 0.5739, 0.9223, 0.7705], ["O", 0.9224, 0.2342, 0.641], ["O", 0.2484, 0.8923, 0.6355]]}, "definitions": "The barrier for holes is the channel's valence edge less the insulator's, and that for electrons is the insulator's conduction edge less the channel's. By our own rule, the glass's valence edge passes over one filled level for every 20 anions, which in oxides usually puts it 0.2 to 0.7 eV under the highest, and with nitrogen can put it further. Its conduction edge passes over up to as many empty levels that are spread over fewer than ten atoms.", "run_times": ["r²SCAN and HSE06 on the channel's crystal (8 atoms): 8 s on 16 vCPUs (Intel Xeon).", "melt, quench and vibrations of the glass with PET-MAD, 6 runs (97 atoms): 1,146 to 1,656 s each on 4 vCPUs (Intel Xeon).", "r²SCAN relaxation of the glass in the DFT code, 6 runs (97 atoms): 334 to 784 s each on 16 vCPUs (AMD EPYC).", "levels of the glass in the DFT code, once with HSE06 and twice with dielectric-dependent PBE0, 6 runs (97 atoms): 303 to 665 s each on 16 vCPUs (AMD EPYC, Intel Xeon).", "melt and quench of the insulator on the channel with PET-MAD, 10 runs (274 atoms): 1,263 to 2,039 s each on 16 vCPUs (AMD EPYC).", "r²SCAN relaxation of the stack in the DFT code, 10 runs (370 atoms): 253 to 561 s each on 16 vCPUs (AMD EPYC, Intel Xeon)."]}